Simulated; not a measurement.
{"formula": "Sr8Ga2Sn", "space_group": "C2/m", "property": "magnetic ground state among collinear orders", "method": {"name": "r²SCAN", "program": "dft", "known_error": "On metals with no moment on V to Ni or in an f shell in our tests, it told rightly whether a magnet has a net moment or is an antiferromagnet in 4 of 7, gave moments to 7 of 18 that have no magnetic order, and made weak magnets' moments several times too large. Its competing phases and elements may have used any of our builds. Put on one zero, their energies agreed within 0.13 meV per atom in nine of ten, but about one magnetic run in fifty ended in another state."}, "notes": ["The moments are spins alone, and a site's is that within a sphere whose radius is about 0.4 of its atom's shortest bond.", "A label such as Sr1 counts that element's sites, in the structure's order.", "The values with spin–orbit coupling rest on a further run, with no atom moved and the spins started along c. All the others leave it out.", "The polarisation is averaged over about 0.1 eV."], "caution": "Some of these results are doubtful; see the notes after them.", "values": {"magnetic_order": "ferromagnetic", "kind_of_order_is_decided_in_this_method": false, "net_moment_μB_per_formula_unit": 1.97, "magnetisation_T": 0.053, "site_moments_μB": {"Sr1": 0.12, "Sr2": 0.04, "Sr3": 0.06, "Sr4": 0.06, "Ga": -0.08, "Sn": -0.09}, "spin_polarisation_at_fermi_level_percent": 90, "with_spin_orbit": {"net_spin_moment_μB_per_formula_unit": 1.89}, "without_it_on_the_same_k_points": {"net_spin_moment_μB_per_formula_unit": 1.88}, "list_of_orders": [{"order": "parallel spins", "energy_meV_per_magnetic_atom": 0}, {"order": "no moments", "energy_meV_per_magnetic_atom": 18.7}]}, "structure": {"cell": {"a": 20.242, "b": 5.641, "c": 7.967, "beta": 108.71}, "sites": [["Sr", "4i", 0.0965, 0, 0.4511], ["Sr", "4i", 0.1717, 0, 0.9668], ["Sr", "4i", 0.295, 0, 0.6807], ["Sr", "4i", 0.4658, 0, 0.209], ["Ga", "4i", 0.3175, 0, 0.2991], ["Sn", "2a", 0, 0, 0]], "relaxed_in": "r²SCAN", "starting_structure": "a calculated one from the Alexandria database"}, "ground_state": {"method": "r²SCAN", "program": "dft", "energy_above_hull_meV_per_atom": 41}, "notes_on_the_results": {"notes": ["A rougher run with slight opposed spins ended close enough in energy to parallel spins that those may not be the lowest, so the kind of order isn't decided.", "By their coarse meshes of k-points, the list's energies can be several meV off.", "DFT often gives a metal weak moments that the real one lacks, so this one's may not be real.", "This is the lowest state found from seven collinear starts. The list's distances and energies, per magnetic atom, are from rougher runs with fewer k-points, on the structure relaxed from parallel spins. With the two compared states relaxed and with the full k-points, the best other state lies 16.0 meV per magnetic atom higher. One rougher run, whose opposed spins are slight within the atomic spheres, ended 5.6 meV per magnetic atom above parallel spins, and isn't counted among the other states. So parallel spins may lead by less or not at all. The atoms that count as magnetic here are 3/4 of the Sr, all of the Ga and all of the Sn.", "It isn't a half-metal: the minority spin has a gap of 0.16 eV, but the Fermi level lies 0.26 eV above it."]}}